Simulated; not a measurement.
{"formula": "Ti3VN4", "space_group": "Pm-3m", "property": "core-level shift in X-ray photoemission", "of": {"line": "V 2p", "reference": "vanadium, in space group 229"}, "method": {"name": "r²SCAN without spin–orbit coupling, with a core electron lifted to the Fermi level on one atom in a supercell of 64 atoms, and the valence electrons relaxed (ΔSCF). Our own script subtracts the reference crystal's result", "program": "VASP 6.6.1", "known_error": "Our only tests on magnets were ten lines of Fe, Co, Ni, NiO, Co₃Sn₂S₂, CuBi₂O₄ and VN (to which r²SCAN gives moments), of which divalent Cu's lay 1.5 eV below the measured one, and the others from 0.7 below to 0.4 above, while in ionic oxides without moments most lines were about 1 eV too high."}, "notes": ["A positive shift is a higher binding energy than the reference's. The initial-state part is from the level's depth in the ground state, and the screening part is positive where the hole is screened less well than in the reference. Satellites, vibrations and surfaces are left out.", "The level's depth is from the crystal's own cell, and the screening part from two runs of the supercell with the same settings, with the hole and without. There the hole's atom is a species of its own, and the others may have softer PAW files.", "The reference was calculated at its measured structure.", "The remaining notes are on the crystal's structure and ground state.", "r²SCAN can give a metal moments that are too large, or that the real one lacks, and can choose the wrong order."], "values": {"binding_energy_from_the_fermi_level_eV": 512.89, "binding_energy_shift_eV": 0.79, "initial_state_part_eV": 0.6, "screening_part_eV": 0.19, "counted_from": "the Fermi level", "reference_counted_from": "the Fermi level"}, "structure": {"cell": {"a": 4.22}, "sites": [["Ti", "3c", 0, 0.5, 0.5], ["V", "1a", 0, 0, 0], ["N", "1b", 0.5, 0.5, 0.5], ["N", "3d", 0.5, 0, 0]], "relaxed_in": "r²SCAN", "starting_structure": "an ordered model of a disordered alloy, made by putting other elements into a structure from the Materials Project or the Crystallography Open Database and relaxing it with the learned potential PET-OMat"}, "ground_state": {"method": "r²SCAN", "program": "our DFT code", "energy_above_hull_meV_per_atom": 1, "magnetic_order": "antiferromagnetic"}, "notes_on_the_results": {"notes": ["The spins were started in the crystal's antiferromagnetic order. The reference, vanadium, is calculated with no moments allowed, so any shift includes what the moments themselves do. The calculated moment on V, if it is real, would split the line into a multiplet. That is left out, since the level is averaged over both spins, so a spectrum's tallest peak may lie elsewhere. The hole changes its atom's valence moment from 1.5 to 2.3 μB. A real line then has satellites, and this is the energy of its best screened part."]}, "run_times": {"this_property": ["VASP, r²SCAN ground state with its core levels, 2 runs: 14 s (1 atom, 25×25×25 k-mesh) and 6.1 min (16 atoms, 9×9×9 k-mesh, spin-polarised) on 16 vCPUs (AMD EPYC).", "VASP, r²SCAN ΔSCF core-level binding energy from a ground state and a core-hole run, 2 runs: 2.9 min (27 atoms, 4×4×4 k-mesh) and 19 min (64 atoms, 54 k-points, spin-polarised) on 16 vCPUs (AMD EPYC).", "Together these used 7.6 vCPU-hours.", "Its runs, timed or not, include those on its reference."]}}